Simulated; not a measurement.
{"series": "Capture at the levels of Al_Hf–Mg_Hf in Hf₀.₅Zr₀.₅O₂ in hafnia's polar orthorhombic form, with Hf and Zr in alternate (001) planes", "what_changes": "the charge", "about": "These values are gathered from the members' own records, and the series may have further members that aren't given here. A pair of members is compared in the methods that have both. The methods disagree on it if two put it in opposite orders, each by more than any stated margin, and it's otherwise too close to tell if one is within that margin. Signs are counted likewise. A percentage is null where the mean size is within the margin. Agreement between methods doesn't show that they're right.", "quantities": [{"quantity": "the level above the valence band, in eV", "methods_and_checks": ["DFT, in supercells of 120 to 224 sites, with the screened hybrid HSE06, r²SCAN with 1/ε∞ of exact exchange (DD-r²SCAN), the middle-range hybrid HISS and plain r²SCAN. Each has its own band edges and its own curves, along the line between the two charges' minima. A small v is a vacancy. HSE06's levels passed their lab check, missing 55 measured ones, mostly in Si, Ge and GaN, by 0.13 eV on average (10% of the gap), while HISS's and r²SCAN's failed it. HSE06's differences within a host missed by 0.14 eV, nearly their own mean size, its only three in oxides were about 0.4 eV too shallow, and no gate oxide or silicon nitride was checked."], "members": [{"member": "(+1/0)", "HSE06": 0.79, "DD-r²SCAN": 1.23, "HISS": 1.39, "r²SCAN": 0.08}, {"member": "(-1/-2)", "note": "-2 is never the stable charge. Its own record has further notes.", "DD-r²SCAN": 2.2, "HISS": 2.61, "r²SCAN": 1.03}, {"member": "(-2/-3)", "note": "-2 is never the stable charge. Its own record has further notes.", "HSE06": 1.62, "DD-r²SCAN": 2.05, "HISS": 2.21, "r²SCAN": 0.93}]}, {"quantity": "the mean of the two charges' relaxation energies, in eV", "methods_and_checks": ["DFT, in supercells of 120 to 224 sites, with the screened hybrid HSE06, r²SCAN with 1/ε∞ of exact exchange (DD-r²SCAN), the middle-range hybrid HISS and plain r²SCAN. Each has its own band edges and its own curves, along the line between the two charges' minima. A small v is a vacancy. These missed their lab check: 20 in HSE06, mostly in GaN, were too large by 0.17 eV on average (53% of their mean), as an offset and not a factor, though changes within a host were good to 28%."], "members": [{"member": "(+1/0)", "note": "HSE06's, DD-r²SCAN's and r²SCAN's rest on an extended curve.", "HSE06": 1.34, "DD-r²SCAN": 1.43, "HISS": 1.55, "r²SCAN": 0.98}, {"member": "(-1/-2)", "note": "-2 is never the stable charge. Its own record has further notes. HSE06's, DD-r²SCAN's, HISS's and r²SCAN's rest on an extended curve.", "HSE06": 3.47, "DD-r²SCAN": 3.6, "HISS": 4.15, "r²SCAN": 2.78}, {"member": "(-2/-3)", "note": "-2 is never the stable charge. Its own record has further notes. r²SCAN's rests on an extended curve.", "HSE06": 1.59, "DD-r²SCAN": 1.66, "HISS": 1.8, "r²SCAN": 1.4}], "agreement": {"margin": 0.03, "all methods": {"on_each_member's_sign": {"disagree": 0}, "on_each_pair's_order": {"disagree": 0}}, "DD-r²SCAN against HSE06": {"on_each_member's_sign": {"disagree": 0}, "on_each_pair's_order": {"disagree": 0}, "mean_difference": 0.0967, "mean_absolute_difference_as_percent_of_the_mean_size": 4.5, "mean_absolute_difference_in_changes_between_members_as_percent_of_their_mean_size": 2.8}, "HISS against HSE06": {"on_each_member's_sign": {"disagree": 0}, "on_each_pair's_order": {"disagree": 0}, "mean_difference": 0.367, "mean_absolute_difference_as_percent_of_the_mean_size": 17.2, "mean_absolute_difference_in_changes_between_members_as_percent_of_their_mean_size": 22.1}, "r²SCAN against HSE06": {"on_each_member's_sign": {"disagree": 0}, "on_each_pair's_order": {"disagree": 0}, "mean_difference": -0.413, "mean_absolute_difference_as_percent_of_the_mean_size": 19.4, "mean_absolute_difference_in_changes_between_members_as_percent_of_their_mean_size": 23.5}}}, {"quantity": "the classical barrier to capturing an electron, in eV, where the level is in the gap and the curves give one under 2.5", "methods_and_checks": ["DFT, in supercells of 120 to 224 sites, with the screened hybrid HSE06, r²SCAN with 1/ε∞ of exact exchange (DD-r²SCAN), the middle-range hybrid HISS and plain r²SCAN. Each has its own band edges and its own curves, along the line between the two charges' minima. A small v is a vacancy. These missed their lab check: half of 16 in HSE06 were 0.12 to 2.3 eV where the measured activation energy is under 0.09, so a high one doesn't show that the real capture is slow."], "members": [{"member": "(+1/0)", "note": "HSE06's and HISS's rest on an extended curve."}, {"member": "(-1/-2)", "note": "-2 is never the stable charge. Its own record has further notes. HSE06's, DD-r²SCAN's, HISS's and r²SCAN's rest on an extended curve.", "HSE06": 0.03, "DD-r²SCAN": 0.0, "HISS": 0.05, "r²SCAN": 0.01}, {"member": "(-2/-3)", "note": "-2 is never the stable charge. Its own record has further notes."}]}, {"quantity": "the classical barrier to capturing a hole, in eV, where the level is in the gap and the curves give one under 2.5", "methods_and_checks": ["DFT, in supercells of 120 to 224 sites, with the screened hybrid HSE06, r²SCAN with 1/ε∞ of exact exchange (DD-r²SCAN), the middle-range hybrid HISS and plain r²SCAN. Each has its own band edges and its own curves, along the line between the two charges' minima. A small v is a vacancy. These missed their lab check: half of 16 in HSE06 were 0.12 to 2.3 eV where the measured activation energy is under 0.09, so a high one doesn't show that the real capture is slow."], "members": [{"member": "(+1/0)", "note": "HSE06's, DD-r²SCAN's and r²SCAN's rest on an extended curve.", "HSE06": 0.05, "DD-r²SCAN": 0.01, "HISS": 0.0}, {"member": "(-1/-2)", "note": "-2 is never the stable charge. Its own record has further notes."}, {"member": "(-2/-3)", "note": "-2 is never the stable charge. Its own record has further notes. HSE06's, DD-r²SCAN's, HISS's and r²SCAN's rest on an extended curve.", "HSE06": 0.02, "DD-r²SCAN": 0.08, "HISS": 0.05, "r²SCAN": 0.02}]}]}